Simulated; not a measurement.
{"property": "adsorption energy beyond DFT", "adsorbate": "TiCl4", "adsorbate_name": "titanium tetrachloride", "adsorbate_formula": "Cl4Ti", "surface": "bare bixbyite Y₂O₃(111)", "series": ["Adsorption of compounds of Ti on bare bixbyite Y₂O₃(111), changing the ligands", "Adsorption of the compounds MCl4 on bare bixbyite Y₂O₃(111), changing the central atom M", "Adsorption of TiCl4 on bare oxides, changing the oxide", "Adsorption of TiCl4 on bixbyite Y₂O₃(111), changing how the surface is ended"], "definition": "The energy of the slab with one adsorbate, less those of the relaxed clean slab and the free adsorbate, so that a negative one means binding. It has no zero-point, thermal or spin–orbit term.", "slab": "The slab was cut from the bulk crystal, with 3 trilayers, of which the lowest is held. Its back is bare and relaxed. Its cell has 72 O and 48 Y, and one adsorbate on one side, which is 0.52 per nm².", "structures": "A value beyond DFT is from single points on r²SCAN+rVV10's lattice and structures, and not at its own minimum. The structure with the adsorbate is the lowest found in which it stays whole, from poses that learned potentials proposed. Its Ti is bonded to 1 O of the surface; 2 of its Cl are each bonded to 1 Y of the surface; 1 of its Cl is bonded to 2 Y of the surface.", "methods": {"RPA": "Exact exchange and the RPA's correlation on PBEsol's orbitals, with PAW, cutoffs of 570 eV for the orbitals and 200 eV for the response, and the DFT code's own corrections for that cutoff and for the mesh. It takes the whole slab, without spin, in a cell 22 Å high, with the Γ point, and the free adsorbate in a box. rSE adds renormalised single excitations.", "the functionals": "Plane-wave PAW DFT, with a dipole correction and Gaussian smearing of 0.01 eV, extrapolated to none. r²SCAN+rVV10 relaxed the slabs at a cutoff of 570 eV with the Γ point. rev-vdW-DF2, RPBE-D3, HSE06-D3 and ωB97M-V are self-consistent single points on those structures, at 510 eV (570 for ωB97M-V). D3 is the dftd3 library's, with zero damping for RPBE and Becke–Johnson damping for HSE06. The free adsorbate is in a box, at Γ. The DFT code's cutoffs are the middle of a smooth edge, and its single points have its search for lower electronic states. The slab's runs have no spin, and that with the adsorbate was tested for a magnetic state."}, "known_errors": {"beyond DFT": "This sort of face and adsorbate is unchecked against measurements. Against 13 measured energies of small molecules on bare TiO₂, RPA+rSE erred by 0.23 eV (29%) on average, nearly all by binding too strongly, which missed our marks; RPA erred by 0.06 eV (8%) on average, which met our marks; r²SCAN+rVV10 erred by 0.14 eV (18%) in the same cases. rSE can overshoot in bonds to a metal with an empty d shell. In 76 adsorptions on covalent faces, mostly weak ones (with a median of 0.4 eV), correcting a cluster to CCSD(T) moved RPA+rSE by 0.03 eV (6%) on average, and the RPA alone lay 0.09 eV (17%) from the result. In tests of convergence alone, a finer mesh or a higher response cutoff moved the RPA by 0.01 eV (1%) on average.", "the functionals": "Against 25 measured energies of small molecules on bare MgO, TiO₂ and ZnO, r²SCAN+rVV10 passed our check. It missed them by 0.12 eV on average (20% of their mean), always binding too strongly, and changes between like cases by 0.08 eV (23%). The other methods' errors in the energies were 9% in rev-vdW-DF2, 17% in RPBE-D3, 24% in HSE06-D3 and 19% in ωB97M-V. None of those adsorbates had Cl or Ti, so this case counts as unchecked. In 76 adsorptions of molecules on silicon and, less often, its oxide and nitride, mostly weak ones, the mean differences from our values corrected to CCSD(T) were 8% (0.05 eV) for r²SCAN+rVV10, 10% for rev-vdW-DF2, 12% for ωB97M-V, 15% for RPBE-D3 and 17% for HSE06-D3. In 70 random cases, two searches that were at least as thorough as this one differed by over 0.05 eV in five (by up to 1.2 eV, or about 50%), and in a sixth only one of them found a minimum with the molecule whole. So a lower structure is missed in a few per cent or more. In 25 cases, 1.3 to 2 times the area moved the energy by 0.02 eV on average (1%), and 0.19 at most. In 27 cases on nine crystalline faces, a slab half as thick again moved it by 0.01 eV on average (1%) and 0.08 at most, but on rutile TiO₂(110) the thickness moved it by up to 0.3 eV (12%)."}, "notes": ["In r²SCAN+rVV10 the search also met a lower product of a reaction, so the whole adsorbate is at best metastable."], "adsorption_energy_eV": {"RPA+rSE": -3.6, "RPA": -3.46, "r²SCAN+rVV10": -3.7, "rev-vdW-DF2": -3.26, "RPBE-D3": -3.16, "HSE06-D3": -4.02, "ωB97M-V": -3.87}, "agreement": "All the methods agree on the sign.", "parts_of_RPA+rSE_eV": {"without_correlation": -2.65, "RPA_correlation": -0.81, "single_excitations": -0.14}, "structure": {"about": "In Å, from the slab's nearest atom, with z along the outward normal.", "cell_ang": [[14.966, 0.0, 0.0], [-7.483, 12.961, 0.0], [0.0, 0.0, 29.0]], "adsorbate": ["Ti -0.87 -0.03 1.49", "Cl -1.38 2.34 1.25", "Cl 0.45 0.22 3.23", "Cl -0.99 -2.41 1.57", "Cl -3.27 -0.18 1.05"], "nearest_atoms_of_the_slab": ["O 0.00 0.00 0.00", "Y -0.03 -2.24 -1.11", "Y -1.83 1.01 -1.36", "O -2.07 -1.24 -1.59", "Y -4.11 -2.26 -1.25", "O -0.20 2.41 -1.85", "Y 0.21 4.49 -0.89", "O -3.59 2.17 -1.58", "O -5.82 -0.75 -1.47", "O 1.87 3.29 -0.10", "O 1.93 -3.10 -0.59", "Y -5.73 1.46 -1.32", "O -0.44 -4.24 -1.73"]}, "run_times": ["the RPA on PBEsol's orbitals, in the DFT code, 2 runs (120 to 125 atoms): 113 to 133 s each on one H200.", "the RPA on PBEsol's orbitals, for the free adsorbate, in the DFT code (5 atoms): 21 s on one H200."]}